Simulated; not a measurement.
{"formula": "LaRuPN", "space_group": "P4/nmm", "property": "Bader charges", "method": {"name": "r²SCAN, with Bader's analysis of the density", "program": "our DFT code", "known_error": "In our tests on over 100 crystals, our DFT code's and VASP's mean charges of an element differed by 0.01 e in the median, and by about 0.3 e at most, in perchlorates, where our DFT code's match a calculation with all the electrons."}, "notes": ["A Bader charge is not an oxidation state: in a salt it's usually smaller, and in an alloy it also counts how the atoms share the space.", "Our own script averages the atoms' charges, and gives any maximum of the density on a bond between two like atoms of a non-metal or metalloid to those atoms.", "Electrons between the atoms, as in an electride, count as an atom's unless the density has a maximum there."], "structure": {"origin_choice": 2, "cell": {"a": 3.987, "c": 8.011}, "sites": [["La", "2c", 0.25, 0.25, 0.3332], ["Ru", "2a", 0.75, 0.25, 0], ["P", "2c", 0.25, 0.25, 0.8528], ["N", "2c", 0.25, 0.25, 0.6406]], "relaxed_in": "r²SCAN", "starting_structure": "a calculated one from the Alexandria database"}, "values": {"mean_charges_e": {"La": 1.76, "Ru": -0.26, "P": 0.46, "N": -1.97}, "mean_basin_volumes_Å3": {"La": 20.2, "Ru": 16.0, "P": 11.6, "N": 16.0}}, "ground_state": {"method": "r²SCAN", "program": "our DFT code", "energy_above_hull_meV_per_atom": 0, "magnetic_order": "none"}, "run_times": {"this_property": ["Our DFT code, r²SCAN single point with Bader charges (8 atoms, 648 k-points): 20 s on 4 vCPUs (AMD EPYC)."]}}